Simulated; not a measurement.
{"fragment": "Al(C2H5)3", "formula": "AlC6H15", "covered_by": "F*, 18 in the cell, or 12.9 a nm²", "face": "Al₃Ti(110)", "about": "Part of a network of reactions for the thermal atomic layer deposition of Al3Ti on itself. The slab was cut from the crystal at rev-vdW-DF2's lattice (a = 3.833, c = 8.610 Å), and is 8.1 Å thick, with its lowest 57% of atoms held and Al outermost. In rev-vdW-DF2 it had the lowest surface energy of 23 endings of 9 low-index faces that aren't polar, each in its smallest cell, at chemical potentials midway between those of the film's equilibria with its two neighbouring solids. In rev-vdW-DF2's tests of this slab with Cl, CO and an adatom, a finer k-mesh than the energies' moved an energy of adsorption by up to 0.03 eV (1.9%), a wider cell (where the site was the same) by 0.007 eV (0.5%), and more held layers by 0.07 eV (4.5%), where the percentages are of those energies' mean size.", "method": "Plane-wave PAW DFT in our DFT code. rev-vdW-DF2 made the structures and vibrations, from starts that learned potentials proposed, and r²SCAN+rVV10, optB88-vdW and RPBE are single points on those structures. optB88-vdW is close kin to rev-vdW-DF2, so their agreement shows little. RPBE has no dispersion, so it binds large fragments too weakly, to the slab and to each other. A star marks what is adsorbed. Energies are electronic, with no zero-point energy unless they say so. PET-MAD ran with D3 dispersion. The slab is Al66Ti18, with its lowest 48 atoms held, in a cell of 1.40 nm² by 30 Å, with a dipole correction. Its k-mesh is 2×2 shifted for structures and 3×3 shifted for energies, which are extrapolated from a Gaussian smearing of 0.2 eV. Each energy had a search for lower electronic states. rev-vdW-DF2's also tested for a magnet, and the other methods have spin only where it found one. In a bond or a structure the slab's atoms are marked (s) and the layer's (l), and z is from the slab's highest atom under the layer alone. Atoms count as bonded within 1.22 times the sum of their covalent radii plus 0.1 Å, and hollows of different stacking aren't told apart. Wavenumbers are with the slab held still, so by the reduced mass the stretch of a bond to one of its atoms is too low, by up to about half where that atom is much the lighter. The layer is held still too, so the stretch of a heavy atom's bond to one of its light atoms can be several times too low. The layer's copies are spectators, and whatever the equation names is added to them. Every structure has that same count, which stay whole on the slab but are arranged anew, and its energy is taken against the layer alone, as its own search arranged it, which needn't be the lowest way. What is added can squeeze the spectators into the rest of a small cell, which can cost more than on a wide face at this coverage. Only a metal atom that is added, bare or in a complex, may bond to spectators, and not if one of its ligands is their like. Any other bond to one counts as another species, and so as another step. Whether such a layer would form, or last at a process's temperature, isn't tested here.", "the_layer_alone_in_rev-vdW-DF2": {"copies_by_their_bonds": {"F to 2 Al": 15, "F to 1 Al and 1 Ti": 3}, "it_rebuilds_the_face": "It moves atoms of the slab by up to about 1.4 Å."}, "known_errors": ["Against 9 binding energies of H, O and small molecules on Ru, Rh and Ir, derived from measurements, the mean absolute error was 0.33 eV (29% of the mean size) in rev-vdW-DF2, 0.49 (43%) in r²SCAN+rVV10, 0.33 (29%) in optB88-vdW and 0.29 (25%) in RPBE. In rev-vdW-DF2, all of them were too strong. RPBE's error is mostly that of NH₃ and two alkanes, which it binds too weakly or not at all. In rev-vdW-DF2, 7 differences between them of over 0.2 eV (0.61 on average) were 25% off, and 100% had the right sign. So rev-vdW-DF2 missed our pass mark (0.2 eV and 25%, with differences under 50% off and 85% right in sign). Trends between faces are barely tested. No measured case had a halogen, a precursor or a large ligand, or was on Mo or a compound.", "In all 26 whole reactions that were checked against tabulated enthalpies (of metal halides, carbonyls and RuO₄), all four methods put the way from the gaseous precursor to the film too far uphill, by a mean 1.6 to 1.9 eV a molecule (47% to 57% of the mean size). Their spread doesn't show this error, and how it's shared among the steps is unknown.", "That check is of clean faces. Among spectators only two values were checked, water's binding among O on Ru and CO's barrier to burning among O on Rh (with 0.44 of a layer, against the measured 0.5), and the mean absolute error was 0.18 eV (20% of the mean size) in rev-vdW-DF2, 0.33 (37%) in r²SCAN+rVV10, 0.18 (21%) in optB88-vdW and 0.27 (30%) in RPBE. These are too few for a pass.", "A lower arrangement may exist. A fragment that is no step's reactant has seldom had such a start.", "Of 161 random states and tops on covered faces, a search twice as long from another seed found one lower by over 0.1 eV for 29 (18%), by 1.12 eV at most, and only a higher one for 25. It found one for 1 of the 2 that had none.", "In 14 random cases with no spin in the narrower cells, VASP's r²SCAN+rVV10 gave the saddles' heights over their two ends within 0.008 eV of this program's on average (1.0% of their mean size), and 0.04 eV at worst."], "search": "The learned potential PET-MAD relaxed 112 starts, and then 96 changes to the lowest. The starts brought the free molecule down onto the layer or into a hole in it, or took its poses from the clean face, so a lower form may lie behind a barrier. Some were set aside, as one of the slab's atoms left its site (8 starts); it broke up (8 starts). Another learned potential relaxed the lowest again. DFT relaxed 7 of the proposed structures.", "reaction": "Al(C2H5)3(g) → Al(C2H5)3*", "in_rev-vdW-DF2": {"bonded": "C to 1 Al; H to 1 Al; Al to a spectator's F", "bonds_to_the_slab_Å": {"C16–Al(s)": [2.36], "H18–Al(s)": [1.97]}, "own_bonds_Å": {"Al1–C2": 1.97, "C2–C5": 1.54, "Al1–C9": 1.98, "C9–C12": 1.54, "Al1–C16": 2.08, "C16–C19": 1.53}, "bader_charge_e": 0.09, "bader_charges_e": {"Al1": 2.31, "C2": -0.66, "C5": 0.04, "C9": -0.65, "C12": 0.04, "C16": -0.71, "C19": 0.04}, "work_function_eV": {"the_layer_alone": 4.74, "with_it": 4.76}, "wavenumbers_cm-1": "37 58 64 69 73 90 91 114 119 147 161 187 193 217 221 290 306 321 461 539 576 607 640 704 783 899 906 933 937 963 980 987 1004 1048 1159 1182 1187 1216 1220 1362 1365 1371 1390 1398 1399 1446 1447 1449 1455 1459 1460 2843 2891 2902 2912 2923 2925 2932 2937 2962 2974 2975 2988 2989 3016 3033", "to_the_nearest_spectators_Å": ["Al1–F(l) 1.93", "H17–F(l) 2.25", "H18–F(l) 2.31"], "structure_Å": "Al1 0.00 0.00 3.24; C2 0.87 1.67 3.83; H3 1.42 2.10 2.97; H4 1.65 1.43 4.57; C5 -0.08 2.72 4.43; H6 -0.87 3.02 3.71; H7 -0.60 2.34 5.32; H8 0.44 3.64 4.73; C9 -1.54 -0.85 4.14; H10 -2.22 -0.05 4.47; H11 -1.19 -1.33 5.07; C12 -2.32 -1.87 3.29; H13 -2.71 -1.42 2.37; H14 -3.18 -2.29 3.83; H15 -1.69 -2.72 2.99; C16 1.36 -1.30 2.35; H17 0.87 -2.28 2.45; H18 1.15 -0.76 1.40; C19 2.80 -1.21 2.84; H20 3.14 -0.17 2.86; H21 3.53 -1.78 2.24; H22 2.87 -1.60 3.86; Al(s) 1.42 -2.29 0.21; F(l) -0.82 0.49 1.56; F(l) -0.25 -3.00 0.63; F(l) 2.31 1.02 0.50"}, "notes": ["On the clean face it relaxed to Al(C2H5)* + 2 C2H5*."], "notes_on_the_results": {"doubts": ["Al(C2H5)3*, with the layer, moves an atom of the slab by about 1.78 Å, so it doesn't simply lie on the face as that was cut."]}, "run_times": ["a search for a fragment's layers with the learned potential PET-MAD (114 atoms): 4,804 s on 16 vCPUs (AMD EPYC).", "anneals by molecular dynamics, and relaxations with a learned potential, and not DFT (102 atoms): 100 s on one shared H100.", "relaxations with a learned potential, and not DFT, 2 runs (102 to 124 atoms): 2 s each on one shared H100.", "rev-vdW-DF2 relaxation of a slab in our DFT code, 12 runs (102 to 124 atoms): 60 to 830 s each on 16 vCPUs (AMD EPYC, Intel Xeon).", "rev-vdW-DF2 single point on a slab in our DFT code, with a search for lower electronic states, 5 runs (102 to 124 atoms): 59 to 697 s each on 16 vCPUs (AMD EPYC, Intel Xeon).", "a search for a fragment's poses with the learned potential PET-MAD (106 atoms): 2,169 s on 16 vCPUs (AMD EPYC).", "a search for a fragment's poses among spectators with the learned potential PET-MAD (124 atoms): 2,099 s on 16 vCPUs (Intel Xeon).", "r²SCAN+rVV10 single point on a slab in our DFT code, with a search for lower electronic states, 2 runs (102 to 124 atoms): 147 to 148 s each on 16 vCPUs (AMD EPYC).", "optB88-vdW single point on a slab in our DFT code, with a search for lower electronic states, 2 runs (102 to 124 atoms): 88 s each on 16 vCPUs (Intel Xeon).", "RPBE single point on a slab in our DFT code, with a search for lower electronic states, 2 runs (102 to 124 atoms): 43 to 70 s each on 16 vCPUs (AMD EPYC, Intel Xeon).", "rev-vdW-DF2 force constants of an adsorbate by finite differences in our DFT code, 4 runs (124 atoms): 589 to 2,734 s each on 16 vCPUs (AMD EPYC, Intel Xeon)."]}